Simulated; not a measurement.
{"formula": "Rb3Y3PuO8", "space_group": "R-3m", "property": "orbital make-up of the electronic states", "method": {"name": "r²SCAN+U (U = 1 eV on Pu), with Löwdin's projections of the states", "program": "dft", "known_error": "We haven't tested it with a U on an f shell, and without a U another choice of orbitals often changes a share by 10 to 60% of itself, and typically moves a centre by 0.1 eV, or by 0.3 for an early metal's d and 0.7 for a metal's p."}, "notes": ["The DFT code projects the states on free atoms' orbitals, made orthogonal by Löwdin's method, and our own script averages over energy, so counts and shares are approximate.", "A shell's centre is the mean energy of the middle 80% of its filled states, over all its element's atoms, and its marks are the means around their 10% and 90% points. Its count includes its share of the bonds, so a formally empty shell has one too.", "What a shell has below the lowest energy that is counted, as in the 2s bands of N, O and F, is left out, so its count can be short.", "Energies are from the valence-band top, and states are counted down to −12 eV, or −17 for Rb 4p. A shell may have gaps between its marks, so its centre is a mean and needn't be a level. Weight in a distant band can pull a mark far out, and the centre too.", "The U lowers the filled states of the shell that it acts on and raises the empty ones, so these figures depend on its size.", "In reality the 5f states of Pu are much changed by spin–orbit coupling and by correlation, which are left out, so their figures are only a rough guide.", "The shares of the highest filled and the lowest empty state are means over any states that are degenerate with them. Those within 0.3 eV can differ, since a flatter band nearby can outweigh that state.", "The rest of the states lies in shells that aren't named, such as most elements' outer s, or in no orbital, as between the atoms. Most metals' empty p shells aren't projected on, so their neighbours' counts and shares take in part of that weight.", "The d shells of Y and Pu are wide enough to take in part of the neighbours' states, so their weight in the filled states can be too high.", "These states are calculated without spin–orbit coupling, which would split Rb 4p.", "The remaining notes are on the crystal's structure and ground state.", "With spin–orbit coupling a gap in r²SCAN+U is usually too narrow, so it needn't be nearer the real one than the gap without.", "r²SCAN+U can choose the wrong magnetic order, or give one to a crystal that really has none."], "caution": "The crystal's structure or ground state is in some doubt; see the notes after the results.", "values": {"filled_shells": {"Rb 4p": {"electrons_per_atom": 5.9, "centre_eV": -11.09, "lower_mark_eV": -11.7, "upper_mark_eV": -10.7}, "Y 4d": {"electrons_per_atom": 1.2, "centre_eV": -2.89, "lower_mark_eV": -3.7, "upper_mark_eV": -1.9}, "Pu 6d": {"electrons_per_atom": 1.5, "centre_eV": -3.34, "lower_mark_eV": -4.7, "upper_mark_eV": -2.5}, "Pu 5f": {"electrons_per_atom": 4.8, "centre_eV": -1.2, "lower_mark_eV": -3.0, "upper_mark_eV": -0.2}, "O 2p": {"electrons_per_atom": 5.0, "centre_eV": -2.46, "lower_mark_eV": -3.5, "upper_mark_eV": -1.5}}, "shares_within_0.3_eV_of_the_valence_band_top_percent": {"Pu 5f": 58, "O 2p": 36, "Y 4d": 2, "the rest": 4}, "shares_within_0.3_eV_of_the_conduction_band_bottom_percent": {"Pu 5f": 86, "O 2p": 8, "Y 4d": 3, "the rest": 2}, "shares_of_the_highest_filled_state_percent": {"Pu 5f": 53, "O 2p": 44, "the rest": 3}, "shares_of_the_lowest_empty_state_percent": {"Pu 5f": 88, "O 2p": 5, "Y 4d": 5, "the rest": 3}, "other_spins_edge_below_the_valence_band_top_eV": 1.32, "other_spins_edge_above_the_conduction_band_bottom_eV": 1.16, "top_and_bottom_have_opposite_spins": false}, "structure": {"cell": {"a": 6.967, "c": 19.733}, "sites": [["Rb", "9d", 0.5, 0, 0.5], ["Y", "9e", 0.5, 0, 0], ["Pu", "3a", 0, 0, 0], ["O", "6c", 0, 0, 0.276], ["O", "18h", 0.163, 0.837, 0.055]], "relaxed_in": "r²SCAN+U (U = 1 eV on Pu)", "starting_structure": "a calculated one from the Alexandria database"}, "ground_state": {"method": "r²SCAN+U", "program": "dft", "energy_above_hull_meV_per_atom": 33, "magnetic_order": "ferromagnetic", "kind_of_order_is_decided_in_this_method": false}, "notes_on_the_results": {"notes": ["The highest energy at which Rb 4p holds most of the states is −10.62 eV, and the next band begins 6.40 eV above that.", "The remaining notes are on the crystal's structure and ground state.", "The ground state's moments on plutonium are the spins alone, without the orbital moments that spin–orbit coupling brings. The real moments on plutonium, and their order, may be quite different, or they may vanish.", "The magnetic order is undecided, since the lowest states are too close to rank with confidence.", "The electrons with a U may settle in several states, and this is the lowest that a search found in this cell."]}, "run_times": {"this_property": ["r²SCAN+U single point with density of states (15 atoms, 5×5×5 k-mesh, 10×10×10 k-mesh for the density of states, spin-polarised): 63 s on 16 vCPUs (Intel Xeon)."]}}